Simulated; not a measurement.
{"formula": "CdPtGeO5", "space_group": "C2/c", "property": "point defect", "of": {"defect": "Pt vacancy"}, "method": {"name": "HSE06 supercell at one k-point, with the atoms held where r²SCAN left them after a search in PBEsol, and corrected for its size", "program": "VASP 6.6.1, with our DFT code for the band gap and the permittivities, and pydefect 0.10.1 for the correction"}, "notes": ["Charges from +2 to −4 were calculated, in a supercell of 80 atoms whose images lie 10.1 Å apart. There, at one mean-value k-point, away from Γ, VASP relaxed 37 defect structures with PBEsol, and then, with r²SCAN, the best at each charge that the defect held. A relaxation stops, often at its first step in the second functional, once it is predicted to gain under 4 meV more in the first or 8 meV in the second, and that gain is counted. One that runs out of steps may have up to 50 meV left. The size correction (after Kumagai and Oba) uses a static permittivity of 9.5 to 16.1 by axis.", "Each charge's spin was chosen at a k-point that splits degenerate levels, and in PBEsol unless another came close there, so a higher one may be the true one. Only the nearest neighbours are listed, so longer bonds may be left out.", "The remaining notes are on the crystal's structure and ground state.", "The gap of an oxide of Zn, Cd, In or tetravalent Sn in r²SCAN is often half the real one."], "caution": "Some of these results are doubtful; see the notes after them.", "structure": {"cell": {"a": 6.69, "b": 8.858, "c": 7.206, "beta": 114.86}, "sites": [["Cd", "4e", 0, 0.3355, 0.25], ["Pt", "4a", 0, 0, 0], ["Ge", "4e", 0, 0.6848, 0.25], ["O", "4e", 0, 0.0933, 0.25], ["O", "8f", 0.1149, 0.2054, 0.6159], ["O", "8f", 0.1835, 0.4458, 0.9252]], "relaxed_in": "r²SCAN", "starting_structure": "a calculated one from the Alexandria database"}, "values": {"host_band_gap_eV": 2.36, "stable_charges": null, "transition_levels": [{"charges": "0/-1", "above_valence_band_eV": null, "below_conduction_band_eV": null}, {"charges": "-1/-2", "above_valence_band_eV": null, "below_conduction_band_eV": null}, {"charges": "-2/-4", "above_valence_band_eV": null, "below_conduction_band_eV": null}]}, "ground_state": {"method": "r²SCAN", "program": "our DFT code", "energy_above_hull_meV_per_atom": 38, "magnetic_order": "none"}, "notes_on_the_results": {"notes": ["VASP then ran HSE06 on three of the defect's structures and on the perfect cell, with the atoms held. Those are the states that were stable in r²SCAN or might become so, and the hybrid hasn't tested any other charge. The valence-band top is the perfect cell's highest level, moved by r²SCAN's step from its k-point to the true top, and the gap of 2.4 eV is HSE06's by our DFT code. These values leave out spin–orbit coupling, which widens the ground state's gap by 0.07 eV.", "As the Fermi level rises through the gap, the defect's charge seems to go from 0 to −1, then −2, then −4. (0/−1) isn't settled: at a charge of 0, a further hole may well be held like the one before it, but this method can't show by how much. (−1/−2) isn't settled: at a charge of −1, a further hole may well be held like the one before it, but this method can't show by how much. (−2/−4) isn't settled: at a charge of −3, not every starting structure settled in the search for a distortion that traps its hole. Whatever that state's energy, the charges −2 and −4 cross 1.32 eV above the valence-band top and 1.04 eV below the conduction-band bottom. The charge of −2 may not be stable at all, since the state at a charge of −3 may lie lower. It isn't known whether the defect can turn positive.", "Counting from the valence-band top, the study from r²SCAN's energies, in the same gap, has (0/−1) not settled; (−1/−2) not settled; (−2/−4) unsettled at 1.32 eV. Not all of that study's levels are settled.", "At a charge of −4, one O atom nearby moves 1.2 Å away from the site, and then has 1 Ge at 1.94 Å, 1 Pt at 1.98 Å, 1 Cd at 2.21 Å and 1 O at 2.33 Å, while one other O atom moves 1.2 Å away from the site. At a charge of −2, with two unpaired electrons and 72% of the atoms' spin on two O, its 6 nearest O (at first 1.98 to 2.01 Å away) move by up to 0.4 Å outwards.", "At a charge of −2 at least one starting structure didn't settle, or rearranged the whole cell, and is left out. At a charge of −2 or above, the vacancy's holes can bond the anions around it in many ways. So further starting structures brought those anions together, or moved one towards the empty site. The most promising new structures, if any, were also relaxed in r²SCAN, and count where it finds them clearly lower. A still lower one isn't ruled out. Not every starting structure settled in the search for a distortion that traps a hole at a charge of −4, so a lower state at a charge of −3 may have been missed.", "These further numbers aren't settled. By HSE06's own states, at −1, −2 and −4, (−1/−2) lies 1.53 eV inside the valence band.", "The study in r²SCAN has these doubts, which the hybrid hasn't tested. With the Fermi level at the conduction-band bottom, Cd on Pt's site and a distant vacancy of Cd together cost 1.3 eV less, so there this vacancy may turn into such a pair."], "on_the_method": {"known_error": "This sort of defect wasn't checked systematically, but donors' levels deeper than 0.1 eV were 0.3 eV from measured ones on average, and anion vacancies' 0.5 eV."}}, "run_times": {"this_property": ["Our DFT code, r²SCAN single point (16 atoms, 48 k-points): 11 s on 4 vCPUs (Intel Xeon).", "Our DFT code, HSE06 single point with band energies (16 atoms, 84 k-points, bands at 4 k-points): 83 s on 16 vCPUs (AMD EPYC).", "Our DFT code, r²SCAN single point with band energies (16 atoms, 120 k-points, bands at 4 k-points): 18 s on 4 vCPUs (Intel Xeon).", "Our DFT code, r²SCAN DFPT Γ-point phonons, permittivity and Born charges with their ground state (16 atoms, 144 k-points, further k-points of its own for the field's response): 2.0 min on 16 vCPUs (AMD EPYC).", "pydefect, finite-size charge corrections, 39 runs: 2 to 3 s each on 4 vCPUs, summing to 85 s.", "Its runs, timed or not, include those on the perfect crystal, and the semilocal search for the defect's structures."]}}